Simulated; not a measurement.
{"formula": "Mn3B7O13F", "space_group": "R3c", "property": "band gap", "method": {"name": "HSE06, without phonons or spin–orbit coupling", "program": "dft"}, "notes": ["Excitations within a partly filled d shell can absorb light far below this gap.", "Coordinates of k are in the reciprocal axes of the conventional cell.", "The remaining notes are on the crystal's structure and ground state.", "r²SCAN+U can choose the wrong magnetic order, or give one to a crystal that really has none."], "caution": "The crystal's structure or ground state is in some doubt; see the notes after the results.", "structure": {"cell": {"a": 8.627, "c": 21.393}, "sites": [["Mn", "18b", 0.0559, 0.527, 0], ["B", "6a", 0, 0, 0.112], ["B", "18b", 0.0057, 0.4995, 0.2595], ["B", "18b", 0.0996, 0.2028, 0.4809], ["O", "6a", 0, 0, 0.4966], ["O", "18b", 0.0008, 0.1588, 0.6145], ["O", "18b", 0.0242, 0.2274, 0.9239], ["O", "18b", 0.0265, 0.4462, 0.6977], ["O", "18b", 0.0729, 0.3771, 0.1379], ["F", "6a", 0, 0, 0.3026]], "relaxed_in": "r²SCAN+U (U = 1.7 eV on Mn)", "starting_structure": "a guess, made by putting other elements into another crystal's structure, and relaxing or resizing it with learned potentials"}, "values": {"band_gap_eV": 5.25, "gap_type": "indirect", "valence_top_at": "zone-boundary point k = (0, 0.5, 1)", "conduction_bottom_at": "Γ", "least_direct_gap_eV": 5.34, "least_direct_gap_at": "Γ", "sizes_of_the_largest_moments_within_atomic_spheres_μB": {"Mn": 4.24}}, "ground_state": {"method": "r²SCAN+U", "program": "dft", "energy_above_hull_meV_per_atom": 0, "band_gap_eV": 4.15, "magnetic_order": "antiferromagnetic", "kind_of_order_is_decided_in_this_method": false}, "notes_on_the_results": {"notes": ["The remaining notes are on the crystal's structure and ground state.", "The magnetic order is undecided, since the lowest states are too close to rank with confidence.", "The gap depends on the order: in r²SCAN+U and on the same k-points, another state, with a net moment of 5.0 μB per formula unit, has a gap that is 0.14 eV narrower."], "on_the_method": {"known_error": "We have no test on such salts of divalent manganese, and in our tests on ten ionic halides without moments, to which it gave 4 to 6 eV, HSE06 was 1.1 to 2.6 eV narrower than the measured band gap."}}, "run_times": {"this_property": ["HSE06 single point with band energies (48 atoms, 16 k-points, bands at 3 k-points, spin-polarised): 2.4 min on 16 vCPUs (AMD EPYC)."]}}